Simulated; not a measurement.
{"formula": "CaNi2Ge", "space_group": "Pmmn", "property": "electric field gradients and quadrupole couplings", "method": {"name": "r²SCAN", "program": "our DFT code", "known_error": "In our tests on 74 crystals, 83 quadrupole couplings of various elements lay typically 10% from the measured ones, and within 25% four times in five, though small ones can be far off."}, "notes": ["The gradients are for atoms at rest. Vzz is the tensor's principal value of largest size. A coupling is the size of eQVzz/h, for the isotope's tabulated quadrupole moment Q (Stone, IAEA, INDC(NDS)-0833, 2021).", "The gradient at Ni is less sure than the known error says. In our repeats of gradients over 0.3 × 10²¹ V/m² that passed our other checks, our DFT code's and VASP's sizes differed by over a quarter at 17 of 48 sites of Ni and 12 of 44 of Ir, against 4% of all others."], "caution": "Some of these results are doubtful; see the notes after them.", "structure": {"origin_choice": 2, "cell": {"a": 4.051, "b": 6.479, "c": 5.321}, "sites": [["Ca", "2a", 0.25, 0.25, 0.1258], ["Ni", "4e", 0.25, 0.0615, 0.6097], ["Ge", "2b", 0.25, 0.75, 0.3756]], "relaxed_in": "r²SCAN", "starting_structure": "a calculated one from the Alexandria database"}, "values": {"sites": {"Ca": {"Vzz_1e21_V_per_m2": -3.75, "asymmetry": 0.15, "Vzz_axis": "along c", "isotope": "43Ca", "quadrupole_coupling_size_MHz": 3.7, "highest_NQR_line_MHz": 0.79}, "Ni": {"Vzz_1e21_V_per_m2": 4.4, "asymmetry": 0.34, "isotope": "61Ni", "quadrupole_coupling_size_MHz": 17.2, "highest_NQR_line_MHz": 8.78}, "Ge": {"Vzz_1e21_V_per_m2": 10.5, "asymmetry": 0.35, "isotope": "73Ge", "quadrupole_coupling_size_MHz": 49.8, "highest_NQR_line_MHz": 8.21}}}, "ground_state": {"method": "r²SCAN", "program": "our DFT code", "energy_above_hull_meV_per_atom": 8, "magnetic_order": "none"}, "notes_on_the_results": {"notes": ["At Ni and Ge, a coarser mesh of k-points may change the gradient by up to a quarter, or by 0.04 × 10²¹ V/m² where it is small.", "The remaining notes are on the crystal's structure and ground state.", "Another structure of this formula, one built by analogy with a form of CaNi₂Si, in space group P6_3/mmc, lies 7 meV per atom below the crystal."]}, "run_times": {"this_property": ["Our DFT code, r²SCAN single point with electric field gradients, 2 runs (8 atoms): 16 s (1,344 k-points) and 29 s (2,772 k-points) on 16 vCPUs (AMD EPYC)."]}}